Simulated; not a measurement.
{"formula": "Rb3Tl3CdF8", "space_group": "R-3m", "property": "relaxed structure and formation energy", "method": {"name": "r²SCAN", "program": "our DFT code", "known_error": "On oxides and halides in our tests, it missed measured formation enthalpies by 0.07 eV per atom and volumes by 1% on average. Its competing phases and elements may have used any of our builds. Put on one zero, their energies agreed within 0.13 meV per atom in nine of ten, but about one magnetic run in fifty ended in another state."}, "notes": ["A learned potential took the relaxation's first steps, and DFT finished it. No distortion of lower symmetry was looked for, except any that an order of spins or orbitals brings, so the crystal may be unstable against one.", "The values with spin–orbit coupling rest on a further run, with no atom moved. All the others leave it out. In our tests on six compounds, our DFT code and VASP differed by 0.01 eV per atom on average in the coupling's effect on the formation energy.", "The hull is built from a list of measured and predicted phases of these elements, in the same method. Most of those were relaxed by a learned potential and then loosely by DFT, which in a few left the potential's cell as it was.", "Without spin–orbit coupling, which lowers free atoms of Tl, Pb, Bi and Po, the cohesive energy is too high.", "A label such as F1 counts that element's sites, in the structure's order.", "The formation energy is relative to bcc Rb, hcp Tl, hcp Cd and F₂ molecules.", "Our list of phases has no other structure of this formula, so none was compared.", "Without spin–orbit coupling, the gap in r²SCAN of a halide of Tl or Pb is typically about 10% too narrow.", "With spin–orbit coupling a gap in r²SCAN is usually too narrow, so it needn't be nearer the real one than the gap without."], "structure": {"cell": {"a": 7.83, "c": 19.013}, "sites": [["Rb", "9d", 0.5, 0, 0.5], ["Tl", "9e", 0.5, 0, 0], ["Cd", "3b", 0, 0, 0.5], ["F", "6c", 0, 0, 0.2501], ["F", "18h", 0.136, 0.864, 0.5686]], "relaxed_in": "r²SCAN", "before_relaxation": {"source": "a calculated one from the Alexandria database", "space_group": "R-3m", "cell": {"a": 7.955, "c": 19.368}, "sites": [["Rb", "9d", 0.5, 0, 0.5], ["Tl", "9e", 0.5, 0, 0], ["Cd", "3b", 0, 0, 0.5], ["F", "6c", 0, 0, 0.25], ["F", "18h", 0.1366, 0.8634, 0.5688]]}}, "values": {"formation_energy_eV_per_atom": -2.381, "energy_above_hull_meV_per_atom": 44, "cohesive_energy_eV_per_atom": 3.49, "band_gap_eV": 4.21, "gap_is_direct": true, "least_direct_gap_eV": 4.21, "density_g_per_cm3": 5.6, "volume_Å3_per_atom": 22.43, "magnetic_order": "none", "formation_energy_with_spin_orbit_eV_per_atom": -2.343, "band_gap_with_spin_orbit_eV": 4.02, "least_direct_gap_with_spin_orbit_eV": 4.02, "dimensions_of_bonding": 3, "is_polar": false, "nearest_neighbours_Å": {"Cd–F": 2.26, "Rb–F": 2.76, "Tl–F": 2.76}, "neighbours": {"Rb": "6 F (2 at 2.76 and 4 at 2.81 Å) [RbF₆ octahedron, angles 69 to 111°]", "Tl": "6 F (2 at 2.76 and 4 at 2.80 Å) [TlF₆ octahedron, angles 70 to 110°]", "Cd": "6 F at 2.26 Å [CdF₆ octahedron]", "F1": "3 Tl at 2.76 Å and 3 Rb at 2.76 Å", "F2": "1 Cd at 2.26 Å, 2 Tl at 2.80 Å and 2 Rb at 2.81 Å"}, "shortest_distances_of_other_pairs_Å": {"Rb–Tl": 3.89, "Tl–Cd": 3.89, "Rb–Rb": 3.92, "Rb–Cd": 3.92, "Tl–Tl": 3.92}, "lowest_mixture_of_other_formulas": [{"formula": "Rb2CdF4", "space_group": "I4/mmm", "share_of_atoms": 0.467, "formation_energy_eV_per_atom": -2.763, "structure_is_by_analogy": true}, {"formula": "TlF", "space_group": "Pbcm", "share_of_atoms": 0.4, "formation_energy_eV_per_atom": -1.882, "structure_is_from": "the Materials Project"}, {"formula": "RbF", "space_group": "Fm-3m", "share_of_atoms": 0.133, "formation_energy_eV_per_atom": -2.87, "structure_is_from": "the Materials Project"}], "energy_above_that_mixture_meV_per_atom": 44}, "notes_on_the_results": {"notes": ["Through its 6 F, Tl shares edges with 4 Tl and 2 Cd. Through its 6 F, Cd shares edges with 6 Tl. That count leaves out Rb.", "No moments survive from a start with parallel spins.", "The band gap is direct, at the zone-boundary point k = (0, 0, 1.5). Here k is in the reciprocal axes of the conventional cell."]}, "run_times": {"relaxation_and_ground_state": ["The learned potential PET-MAD, first guess at the structure, which DFT may not use (15 atoms): 10 s on 4 vCPUs (AMD EPYC).", "Our DFT code, r²SCAN single point, 3 runs (15 atoms): from 14 s (16 k-points) to 21 s (3×3×3 k-mesh, spin-polarised) on 4 vCPUs (Intel Xeon), summing to 54 s.", "Our DFT code, r²SCAN relaxation (15 atoms, 3×3×3 k-mesh, 5 steps): 16 s on 4 vCPUs (Intel Xeon).", "Our DFT code, r²SCAN single point with band energies, 2 runs (15 atoms, 3×3×3 k-mesh): 15 s (bands at 19 k-points) and 18 s (bands at 40 k-points) on 4 vCPUs (Intel Xeon).", "Our DFT code, r²SCAN+SOC single point with band energies, 2 runs (15 atoms, 16 k-points): 9 s (with a search for the band edges over many further k-points) and 10 s (bands at 6 k-points) on 16 vCPUs (Intel Xeon).", "Together these used 13 vCPU-minutes."]}}